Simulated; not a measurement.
{"formula": "Ti5Ta5Si6", "space_group": "Amm2", "property": "orbital make-up of the electronic states", "method": {"name": "r²SCAN, with Löwdin's projections of the states", "program": "our DFT code", "known_error": "In our tests on 61 crystals, our DFT code and VASP agreed within 0.05 eV on a centre and 1 point on a share nine times in ten, but another choice of orbitals often changes a share by 10 to 60% of itself, and typically moves a centre by 0.1 eV, or by 0.3 for an early metal's d and 0.7 for a metal's p."}, "notes": ["Our DFT code projects the states on free atoms' orbitals, made orthogonal by Löwdin's method, and our own script averages over energy, so counts and shares are approximate.", "A shell's centre is the mean energy of the middle 80% of its filled states, over all its element's atoms, and its marks are the means around their 10% and 90% points. Its count includes its share of the bonds, so a formally empty shell has one too.", "Energies are from the Fermi level, and states are counted down to −17 eV. A shell may have gaps between its marks, so its centre is a mean and needn't be a level. Weight in a distant band can pull a mark far out, and the centre too.", "Densities of states are of both spins, and are converged to about 5%, except beside narrow peaks and in dips. Those at the Fermi level are averaged over about 0.1 eV, so beside a steep edge they take in its tail.", "The rest of the states lies in shells that aren't named, such as most elements' outer s, or in no orbital, as between the atoms. Most metals' empty p shells aren't projected on, so their neighbours' counts and shares take in part of that weight.", "These states are calculated without spin–orbit coupling, which would split Ta 5d."], "structure": {"cell": {"a": 5.064, "b": 13.168, "c": 7.365}, "sites": [["Ti", "2a", 0, 0, 0], ["Ti", "8f", 0.2487, 0.166, 0.2707], ["Ta", "2b", 0.5, 0, 0.5547], ["Ta", "4d", 0, 0.128, 0.6395], ["Ta", "4e", 0.5, 0.1228, 0.8917], ["Si", "2a", 0, 0, 0.3684], ["Si", "2b", 0.5, 0, 0.1724], ["Si", "4d", 0, 0.1964, 0.9673], ["Si", "4e", 0.5, 0.2014, 0.5695]], "relaxed_in": "r²SCAN", "starting_structure": "a calculated one from the Alexandria database"}, "values": {"filled_shells": {"Ti 3d": {"electrons_per_atom": 3.0, "centre_eV": -1.85, "lower_mark_eV": -5.3, "upper_mark_eV": -0.3}, "Ta 5d": {"electrons_per_atom": 4.1, "centre_eV": -2.42, "lower_mark_eV": -5.9, "upper_mark_eV": -0.5}, "Si 3p": {"electrons_per_atom": 3.0, "centre_eV": -3.54, "lower_mark_eV": -6.3, "upper_mark_eV": -1.7}}, "states_at_the_fermi_level_per_eV_per_atom": 0.7, "mean_states_per_eV_per_atom_in_ranges_from_the_fermi_level": {"−1.5 to 0 eV": 0.6, "−0.3 to 0 eV": 0.69, "0 to 0.3 eV": 0.61, "0 to 1.5 eV": 0.58}, "shares_at_the_fermi_level_percent": {"Ti 3d": 44, "Ta 5d": 41, "Si 3p": 5, "the rest": 9}, "states_at_the_fermi_level_per_eV_per_atom_of_its_element": {"Ti 3d": 0.99, "Ta 5d": 0.93, "Si 3p": 0.1}}, "ground_state": {"method": "r²SCAN", "program": "our DFT code", "energy_above_hull_meV_per_atom": 34, "magnetic_order": "none"}, "notes_on_the_results": {"notes": ["Within 1.5 eV of the Fermi level the density of states, per eV and atom and averaged over about 0.1 eV, is highest (0.82) at the lower end of that range. Within 1.5 eV of the Fermi level it is lowest (0.40) at +0.75 eV."]}, "run_times": {"this_property": ["Our DFT code, r²SCAN single point with density of states (16 atoms, 252 k-points, 1,300-point k-mesh for the density of states): 86 s on 16 vCPUs (AMD EPYC)."]}}